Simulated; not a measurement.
{"formula": "BaSnGe", "space_group": "P6_3/mmc", "property": "plasma frequency and Fermi velocity", "method": {"name": "r²SCAN", "program": "The DFT code and BoltzTraP2 26.3.1", "known_error": "In our tests on 28 metals, its plasma frequencies missed the measured ones by 13% in the median and were mostly too high, most of all in the magnets Fe and FeSn, at 1.7 and 2.6 times the measured."}, "notes": ["BoltzTraP2 interpolated the bands from 2170 irreducible k-points. The sums over the Fermi surface are at 300 K, without spin–orbit coupling. The plasma frequency is Drude's, unscreened. All electrons are taken to have one mean free path λ, which isn't calculated. Correlations that make electrons heavier are left out."], "caution": "Some of these results are doubtful; see the notes after them.", "structure": {"cell": {"a": 4.454, "c": 22.261}, "sites": [["Ba", "2a", 0, 0, 0], ["Ba", "2b", 0, 0, 0.25], ["Sn", "4f", "1/3", "2/3", 0.1424], ["Ge", "4f", "1/3", "2/3", 0.5952]], "relaxed_in": "r²SCAN", "starting_structure": "a calculated one from the Alexandria database"}, "values": {"plasma_frequency_eV": 1.17, "rms_fermi_velocity_1e5_m_per_s": 4.09, "resistivity_times_mean_free_path_1e-16_ohm_m2": 156, "lowest_plasma_frequency_eV": 0.98, "highest_plasma_frequency_eV": 1.25, "resistivity_times_mean_free_path_along_best_axis_1e-16_ohm_m2": 139, "resistivity_times_mean_free_path_along_worst_axis_1e-16_ohm_m2": 207}, "ground_state": {"method": "r²SCAN", "program": "dft", "energy_above_hull_meV_per_atom": 33, "magnetic_order": "none"}, "notes_on_the_results": {"notes": ["The plasma frequency is 1.25 eV in the ab plane and 0.98 along c, with a root mean square of 1.17. On their own k-mesh, these sums have 0.099 states per eV and atom at the Fermi level.", "The resistivity times λ is 139 × 10⁻¹⁶ Ω m² in the ab plane and 207 along c, with a harmonic mean of 156.", "In this method it has few carriers, whose number rests on a slight overlap of the bands, so these figures are only rough.", "The remaining notes are on the crystal's structure and ground state.", "Another structure of this formula, one from Alexandria in space group P3m1, lies 21 meV per atom below the crystal."]}, "run_times": {"this_property": ["r²SCAN single point with band energies (12 atoms, 162 k-points, bands at 32 k-points): 27 s on 4 vCPUs (AMD EPYC).", "r²SCAN single point with band energies, 11 runs (12 atoms, 162 k-points): from 12 s (bands at 54 k-points) to 65 s (bands at 805 k-points) on 16 vCPUs (AMD EPYC), summing to 6.0 min.", "BoltzTraP2, band interpolation and Boltzmann transport, 6 runs (12 atoms): from 3 s (5 bands, 32 irreducible k-points) to 38 s (6 bands, 2,170 irreducible k-points) on 4 vCPUs (Intel Xeon), summing to 61 s.", "Together these used 1.7 vCPU-hours."]}}